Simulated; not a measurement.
{"formula": "In3Sn", "space_group": "P4/mmm", "property": "surface energy and work function", "of": {"face": "(0 0 1)", "terminations": ["InSn, with 2 In at 2.23 Å beneath it as cut", "2 In, with InSn at 2.23 Å beneath it as cut"]}, "method": {"name": "r²SCAN on a slab", "program": "dft", "known_error": "In our r²SCAN tests, work functions were 0.2 eV too low on average and up to 0.7 (37 faces of 16 crystals), and five elements' mean surface energies within 21% of measurement; compounds' are untested."}, "notes": ["The surface stress is rough: in our test on one face of a metal, it went from 0.8 to 1.9 N/m with the mesh and the thickness.", "The cut breaks 16.8 In–In (3.30 Å) and 16.8 In–Sn (3.30 Å) bonds per nm², for the two new faces together.", "The slab's two sides differ, so its energy and stress are their means, and any pair of numbers is in the order of the terminations.", "The slab is bare and stoichiometric. A learned potential (PET-OMat) chose its cut and starting positions, from which r²SCAN relaxed it, with its middle held. A reconstruction may have been missed, and no other thickness was tried.", "The values leave out spin–orbit coupling.", "The remaining notes are on the crystal's structure and ground state.", "r²SCAN puts grey tin, the reference for Sn, about 0.1 eV per atom too far below white tin, the metal (against the real difference in Mehl et al., arXiv:2010.07168). So a metal's formation energy can be about 0.1 eV too high for each Sn atom, as our fit to measured intermetallics also finds, with a wide scatter. That changes its energy above the hull only where elemental Sn is a competing phase."], "caution": "Some of these results are doubtful; see the notes after them.", "structure": {"cell": {"a": 4.88, "c": 4.458}, "sites": [["In", "1a", 0, 0, 0], ["In", "2e", 0, 0.5, 0.5], ["Sn", "1c", 0.5, 0.5, 0]], "relaxed_in": "r²SCAN", "starting_structure": "a calculated one from the Alexandria database", "slab": {"atoms": 12, "thickness_A": 13.4, "surface_cell": {"a": 4.88, "b": 4.88, "gamma": 90.0}}}, "values": {"mean_surface_energy_J_per_m2": 0.4, "work_function_eV": [4.14, 4.09], "mean_tensile_surface_stress_averaged_over_directions_N_per_m": 1.4, "outer_atoms_move_out_from_slab_middle_A": [{"In": 0.06, "Sn": -0.17}, {"In": 0.02}]}, "ground_state": {"method": "r²SCAN", "program": "dft", "energy_above_hull_meV_per_atom": 73, "magnetic_order": "none"}, "notes_on_the_results": {"notes": ["Another cut of this face, which the learned potential puts about as low or lower, wasn't calculated to the end or failed a check.", "The remaining notes are on the crystal's structure and ground state.", "The crystal's relaxation began in space group Pmmm with 4 atoms in the primitive cell, and ended within 0.03 Å of the higher symmetry of space group P4/mmm."]}, "run_times": {"this_property": ["The learned potential PET-OMat, first guess at the structure, which DFT may not use (4 atoms): 7 s on 4 vCPUs (AMD EPYC).", "The learned potential PET-OMat, screening and relaxations of candidate slabs, 3 runs (at most 112 atoms): from 31 s (1 face) to 2.8 min (13 faces) on 16 vCPUs (AMD EPYC), summing to 3.9 min.", "r²SCAN relaxation in a fixed cell, 5 runs (cell with vacuum): from 15 s (12 atoms, 64 k-points, 4 steps) to 2.9 min (24 atoms, 32 k-points, 12 steps) on 16 vCPUs, summing to 7.7 min.", "r²SCAN single point, 6 runs: from 10 s (8 atoms, 1,092 k-points) to 46 s (24 atoms, 72 k-points, cell with vacuum) on 16 vCPUs, summing to 2.4 min.", "r²SCAN single point, 4 runs: from 18 s (4 atoms, 2,160 k-points) to 50 s (12 atoms, 144 k-points, cell with vacuum) on 4 vCPUs (Intel Xeon), summing to 2.2 min.", "Together these used 3.9 vCPU-hours.", "These runs were for 5 cuts of its faces together."]}}